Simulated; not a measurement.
{"formula": "Au4Zn4Sn", "space_group": "I4/m", "property": "orbital make-up of the electronic states", "method": {"name": "r²SCAN, with Löwdin's projections of the states", "program": "our DFT code", "known_error": "In our tests on 61 crystals, our DFT code and VASP agreed within 0.05 eV on a centre and 1 point on a share nine times in ten, but another choice of orbitals often changes a share by 10 to 60% of itself, and typically moves a centre by 0.1 eV, or by 0.3 for an early metal's d and 0.7 for a metal's p."}, "notes": ["Our DFT code projects the states on free atoms' orbitals, made orthogonal by Löwdin's method, and our own script averages over energy, so counts and shares are approximate.", "A shell's centre is the mean energy of the middle 80% of its filled states, over all its element's atoms, and its marks are the means around their 10% and 90% points. Its count includes its share of the bonds, so a formally empty shell has one too.", "In our tests against measurement (in arXiv:1505.05245 and arXiv:2007.11150), r²SCAN put the d states of Zn and Cd 1.6 to 3.2 eV too high.", "Energies are from the Fermi level, and states are counted down to −12 eV, or −17 for Zn 3d, Sn 5s and Sn 5p. A shell may have gaps between its marks, so its centre is a mean and needn't be a level. Weight in a distant band can pull a mark far out, and the centre too.", "Densities of states are of both spins, and are converged to about 5%, except beside narrow peaks and in dips. Those at the Fermi level are averaged over about 0.1 eV, so beside a steep edge they take in its tail.", "These states are calculated without spin–orbit coupling, which would split Au 5d and Sn 5p."], "caution": "Some of these results are doubtful; see the notes after them.", "values": {"filled_shells": {"Au 5d": {"electrons_per_atom": 9.8, "centre_eV": -4.88, "lower_mark_eV": -6.6, "upper_mark_eV": -3.6}, "Zn 3d": {"electrons_per_atom": 10.0, "centre_eV": -7.85, "lower_mark_eV": -8.3, "upper_mark_eV": -7.0}, "Sn 5s": {"electrons_per_atom": 1.9, "centre_eV": -6.89, "lower_mark_eV": -9.7, "upper_mark_eV": -1.9}, "Sn 5p": {"electrons_per_atom": 3.1, "centre_eV": -3.48, "lower_mark_eV": -7.2, "upper_mark_eV": -0.6}}, "states_at_the_fermi_level_per_eV_per_atom": 0.3, "mean_states_per_eV_per_atom_in_ranges_from_the_fermi_level": {"−1.5 to 0 eV": 0.3, "−0.3 to 0 eV": 0.28, "0 to 0.3 eV": 0.32, "0 to 1.5 eV": 0.31}, "shares_at_the_fermi_level_percent": {"Sn 5p": 18, "Au 5d": 11, "Sn 5s": 2, "Zn 3d": 1, "the rest": 68}, "states_at_the_fermi_level_per_eV_per_atom_of_its_element": {"Au 5d": 0.075, "Zn 3d": 0.007, "Sn 5s": 0.064, "Sn 5p": 0.48}}, "structure": {"cell": {"a": 8.241, "c": 4.645}, "sites": [["Au", "8h", 0.2715, 0.3822, 0], ["Zn", "8h", 0.0681, 0.64, 0], ["Sn", "2a", 0, 0, 0]], "relaxed_in": "r²SCAN", "starting_structure": "a calculated one from the Alexandria database"}, "ground_state": {"method": "r²SCAN", "program": "our DFT code", "energy_above_hull_meV_per_atom": 124, "magnetic_order": "none"}, "notes_on_the_results": {"notes": ["Within 1.5 eV of the Fermi level the density of states, per eV and atom and averaged over about 0.1 eV, is highest (0.32) at +0.40 eV. Within 1.5 eV of the Fermi level it is lowest (0.26) at −1.35 eV.", "The rest of the states lies in shells that aren't named, such as most elements' outer s, or in no orbital, as between the atoms. At the Fermi level it is so large that the named shells are a poor description. Most metals' empty p shells aren't projected on, so their neighbours' counts and shares take in part of that weight."]}, "run_times": {"this_property": ["Our DFT code, r²SCAN single point with density of states (9 atoms, 9×9×9 k-mesh, 16×16×16 k-mesh for the density of states): 62 s on 16 vCPUs (Intel Xeon)."]}}